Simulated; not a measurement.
{"formula": "La2Pt6ZnP", "space_group": "Pmmn", "property": "Bader charges", "method": {"name": "r²SCAN, with Bader's analysis of the density", "program": "our DFT code", "known_error": "In our tests on over 100 crystals, our DFT code's and VASP's mean charges of an element differed by 0.01 e in the median, and by about 0.3 e at most, in perchlorates, where our DFT code's match a calculation with all the electrons."}, "notes": ["Sites are numbered by element in the order of the structure's list, and are given only where an element's atoms differ by 0.05 e or more.", "A Bader charge is not an oxidation state: in a salt it's usually smaller, and in an alloy it also counts how the atoms share the space.", "Our own script averages the atoms' charges, and gives any maximum of the density on a bond between two like atoms of a non-metal or metalloid to those atoms.", "Electrons between the atoms, as in an electride, count as an atom's unless the density has a maximum there.", "The values leave out spin–orbit coupling."], "structure": {"origin_choice": 2, "cell": {"a": 5.554, "b": 8.685, "c": 8.177}, "sites": [["La", "4e", 0.25, 0.5137, 0.2242], ["Pt", "4e", 0.25, 0.5025, 0.6122], ["Pt", "4f", 0.0021, 0.25, 0.0374], ["Pt", "4f", 0.0035, 0.25, 0.5114], ["Zn", "2a", 0.25, 0.25, 0.7804], ["P", "2b", 0.25, 0.75, 0.7334]], "relaxed_in": "r²SCAN", "starting_structure": "a calculated one from the Alexandria database"}, "values": {"mean_charges_e": {"La": 1.75, "Pt": -0.67, "Zn": 0.4, "P": 0.13}, "charges_of_unlike_sites_e": {"Pt1": -0.6, "Pt2": -0.91, "Pt3": -0.51}, "mean_basin_volumes_Å3": {"La": 20.7, "Pt": 21.6, "Zn": 13.0, "P": 13.2}}, "ground_state": {"method": "r²SCAN", "program": "our DFT code", "energy_above_hull_meV_per_atom": 68, "magnetic_order": "none"}, "run_times": {"this_property": ["Our DFT code, r²SCAN single point with Bader charges (20 atoms, 250 k-points): 59 s on 16 vCPUs (Intel Xeon)."]}}